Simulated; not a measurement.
{"formula": "RbPbFeBr5", "space_group": "C2/c", "property": "altermagnetism and spin splitting", "method": {"name": "r²SCAN+U+rVV10 (U = 2.5 eV on Fe)", "program": "dft", "known_error": "Its classing of a given order agreed with a second analysis for all 137 antiferromagnets in our tests, so it is as sure as the calculated order and structure."}, "notes": ["These values belong to the calculated collinear order, which may well not be the real one, and another order would have others.", "The values leave out spin–orbit coupling.", "The remaining notes are on the crystal's structure and ground state.", "In our tests on five chlorides and bromides, the gap in r²SCAN with a U was up to 1.5 eV too narrow.", "With spin–orbit coupling a gap in r²SCAN+U+rVV10 is usually too narrow, so it needn't be nearer the real one than the gap without.", "r²SCAN+U+rVV10 can choose the wrong magnetic order, or give one to a crystal that really has none."], "structure": {"cell": {"a": 9.449, "b": 12.89, "c": 10.316, "beta": 113.09}, "sites": [["Rb", "4e", 0, 0.3598, 0.25], ["Pb", "4a", 0, 0, 0], ["Fe", "4e", 0, 0.6842, 0.25], ["Br", "4e", 0, 0.1033, 0.25], ["Br", "8f", 0.1265, 0.2118, 0.6264], ["Br", "8f", 0.1719, 0.4252, 0.948]], "relaxed_in": "r²SCAN+U+rVV10 (U = 2.5 eV on Fe)", "starting_structure": "a calculated one from the Alexandria database"}, "values": {"is_altermagnet": false, "largest_spin_moment_within_a_sphere_μB": 3.56}, "ground_state": {"method": "r²SCAN+U+rVV10", "program": "dft", "energy_above_hull_meV_per_atom": 74, "magnetic_order": "antiferromagnetic"}, "notes_on_the_results": {"notes": ["In the calculated order, spins are opposed in all of the Fe–Fe pairs at 5.72 Å and in all at 7.01 Å. The real crystal's pattern can be another.", "It isn't an altermagnet, since an inversion takes one spin's atoms to the other's, which makes the two spins' bands the same at every k-point. None of the orders that were searched is one."]}}